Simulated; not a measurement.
{"formula": "C13H15F5OZn", "space_group": "P-1", "property": "band gap", "method": {"name": "HSE06, without phonons or spin–orbit coupling, but for the values that name the coupling", "program": "dft", "known_error": "In our tests on crystals of molecules or rare-gas atoms, HSE06's gap was 2 to 4.6 eV narrower than our G₀W₀'s and 3.8 narrower than one measured band gap, though 0.3 above one edge of absorption."}, "notes": ["HSE06's band edges were sought on its k-mesh, at points where the ground state's bands lie at or near their edges, and where its own levels pointed to a narrower gap. So a place that symmetry doesn't fix is usually taken from those bands, and is only rough.", "Coordinates of k are in the reciprocal axes of the conventional cell."], "values": {"band_gap_eV": 5.45, "gap_type": "indirect", "valence_top_at": "zone-boundary point k = (0.5, 0, −0.5)", "conduction_bottom_at": "zone-boundary point k = (0, 0.5, 0)", "least_direct_gap_eV": 5.5, "least_direct_gap_at": "near k = (0.1, 0.47, −0.01)", "band_gap_with_spin_orbit_eV": 5.45}, "structure": {"cell": {"a": 7.581, "b": 9.269, "c": 10.746, "alpha": 112.14, "beta": 100.63, "gamma": 99.38}, "sites": [["Zn", "2i", 0.0629, 0.161, 0.1121], ["H", "2i", 0.028, 0.1833, 0.6856], ["H", "2i", 0.0978, 0.72, 0.0456], ["H", "2i", 0.0549, 0.4082, 0.9116], ["H", "2i", 0.1807, 0.6717, 0.1844], ["H", "2i", 0.1564, 0.0951, 0.3751], ["H", "2i", 0.1758, 0.0066, 0.7524], ["H", "2i", 0.2499, 0.0162, 0.2312], ["H", "2i", 0.2965, 0.9593, 0.3693], ["H", "2i", 0.2992, 0.3338, 0.9992], ["H", "2i", 0.2874, 0.3797, 0.7843], ["H", "2i", 0.4462, 0.1235, 0.0339], ["H", "2i", 0.3959, 0.2228, 0.7192], ["H", "2i", 0.3926, 0.7229, 0.9749], ["H", "2i", 0.4803, 0.5979, 0.133], ["H", "2i", 0.5157, 0.0883, 0.8789], ["C", "2i", -0.0163, 0.154, 0.7665], ["C", "2i", 0.0199, 0.4573, 0.3154], ["C", "2i", 0.0609, 0.6989, 0.1325], ["C", "2i", 0.0761, 0.6111, 0.4225], ["C", "2i", 0.1426, 0.3743, 0.2593], ["C", "2i", 0.1466, 0.1058, 0.8354], ["C", "2i", 0.1882, 0.9873, 0.3064], ["C", "2i", 0.2643, 0.6866, 0.4767], ["C", "2i", 0.3287, 0.4538, 0.3167], ["C", "2i", 0.3259, 0.2408, 0.9099], ["C", "2i", 0.3921, 0.6077, 0.4235], ["C", "2i", 0.3839, 0.3159, 0.8147], ["C", "2i", 0.4826, 0.1786, 0.9657], ["O", "2i", 0.0958, 0.0447, 0.9312], ["F", "2i", 0.0468, 0.3123, 0.5258], ["F", "2i", 0.1639, 0.6126, 0.7332], ["F", "2i", 0.3222, 0.8342, 0.5799], ["F", "2i", 0.427, 0.3201, 0.5233], ["F", "2i", 0.4578, 0.38, 0.2707]], "relaxed_in": "r²SCAN+rVV10", "starting_structure": "a measured one from the Crystallography Open Database"}, "ground_state": {"method": "r²SCAN+rVV10", "program": "dft", "energy_above_hull_meV_per_atom": 272, "band_gap_eV": 4.55, "magnetic_order": "none"}, "notes_on_the_results": {"notes": ["Spin–orbit coupling doesn't change the gap in r²SCAN on this structure, and so is taken not to change HSE06's.", "The remaining notes are on the crystal's structure and ground state.", "Its volume ends 8% smaller than in the measured structure from which it began. The calculation leaves out thermal and zero-point expansion."]}, "run_times": {"this_property": ["HSE06 single point with band energies (70 atoms, 12 k-points, bands at 8 k-points): 37 s on 32 vCPUs (Intel Xeon).", "r²SCAN single point, 2 runs (70 atoms): 6 s (18 k-points) and 32 s (72 k-points) on 16 vCPUs.", "r²SCAN single point with band energies, 2 runs (70 atoms, 18 k-points): 16 s (bands at 66 k-points) and 19 s (bands at 78 k-points) on 16 vCPUs (AMD EPYC).", "r²SCAN+SOC single point with band energies (70 atoms, 18 k-points, with a search for the band edges over many further k-points): 39 s on 16 vCPUs (AMD EPYC).", "Together these used 50 vCPU-minutes.", "Of these, the runs added for a study of the band edges with spin–orbit coupling (methods run: r²SCAN, r²SCAN+SOC) used 30 vCPU-minutes.", "A calculation may also rest on runs that weren't added for it."]}}